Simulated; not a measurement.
{"material": "amorphous Sn₁₅As₁₃Ge₇Se₆₅", "family": "selector and phase-change alloys", "design": {"base": "Se", "second": "Sn", "second_percent": 15, "third": "Ge", "third_percent": 7, "fourth": "As", "fourth_percent": 13}, "nominal_atomic_percent": {"As": 13.0, "Ge": 7.0, "Se": 65.0, "Sn": 15.0}, "method": "One cell of this glass, which learned potentials quenched from the melt and DFT then relaxed. One cell's values scatter about the glass's. The melts were cooled under a load, which was chosen to bring six trial glasses near their measured densities. So fast a quench leaves more disorder than a real glass has, and the composition may really crystallise or unmix. VASP then calculated the cells in r²SCAN+rVV10 at one k-point, without spin. A cell counts as relaxed if no force is over 0.15 eV/Å. A learned potential proposes how the ions follow a strain or a field, and directions in which it slides are pinned. That can leave one cell's modulus a fifth too high. The moduli are Voigt's averages, an upper bound. Neighbours are counted within 0.4 Å of the sum of their covalent radii but not across four-membered rings, and their means are over the atoms. The mean bond length averages each kind of bond's median. The formation energy is from the elements' crystals and molecules, whose runs had their own cutoff and k-meshes, with no correction. The electrons' responses are plain r²SCAN's. The spectrum is of independent electrons on a finer mesh, with the empty bands raised by HSE06's shift. Tauc's line is fitted where α is 100,000 to 400,000 per cm. The index is at 1550 nm, from that spectrum alone. The index leaves out the defects' absorption, below the Tauc gap or under 0.25 eV in r²SCAN. A nearly gapless cell's index can be a fifth from the others'.", "check_against_measurements": {"summary": "Against measurements on chalcogenide films and glasses, this method's mean error, and its root-mean-square error in a change, were: density 3% low and 4% (32 cases, and 1 with no value); Young's modulus 14% low and 20% (32 cases); index 7% high and 11% (18 cases); dielectric constant κ 4% high and 24% (8 cases, and 2 with no value); Tauc gap 22% low and 29% (27 cases). Over amorphous materials of all sorts, they were 1% high and 2% for 50 bond lengths, and 1% high and 13% for 53 coordination numbers. Between like materials the Tauc gap did no better than predicting no change. There were too few cases to judge dielectric constant κ. No formation energy or thermal conductivity was compared.", "properties": {"density": {"bar": "met", "least_change_taken_as_resolved": "10%"}, "Young's modulus": {"bar": "missed, with an error in a change of 20%, against a bar of 13% and 44% for predicting no change", "least_change_taken_as_resolved": "22%"}, "refractive index": {"bar": "missed, with an error in a change of 11%, against a bar of 3.5% and 22% for predicting no change", "least_change_taken_as_resolved": "13%"}, "mean bond length": {"bar": "missed, with an error in a change of 2.7% among films, against a bar of 2% and 22% for predicting no change", "least_change_taken_as_resolved": "4%"}, "mean coordination number": {"bar": "missed, with an error in a change of 13% (15% among films), against a bar of 10% and 69% for predicting no change", "least_change_taken_as_resolved": "17%"}}, "failed": {"Tauc gap, between like materials": "an error in a change of 29%, against a bar of 9% and 24% for predicting no change"}}, "atoms_in_the_cell": {"As": 14, "Ge": 7, "Se": 66, "Sn": 15}, "density_g_per_cm3": 4.629, "youngs_modulus_gpa": 12.308, "mean_coordination": 2.647, "mean_bond_length_angstrom": 2.503, "formation_energy_ev_per_atom": -0.171, "bulk_modulus_gpa": 12.45, "shear_modulus_gpa": 4.609, "failures": [], "structure_from_the_learned_potential": {"cubic_cell_side_angstrom": 14.483, "positions_angstrom": {"As": [[2.166, 5.793, 14.126], [3.555, 9.882, 0.464], [11.501, 1.945, 13.942], [5.609, 3.347, 8.018], [11.032, 7.455, 1.556], [9.132, 9.781, 14.439], [0.734, 12.646, 1.434], [0.417, 2.337, 10.553], [9.219, 12.375, 8.719], [7.013, 3.486, 0.692], [9.206, 7.823, 5.453], [13.732, 0.847, 13.994], [3.512, 3.333, 4.568], [11.133, 0.233, 6.505]], "Ge": [[3.3, 2.519, 13.671], [12.111, 6.526, 4.949], [1.574, 9.296, 6.127], [7.46, 13.419, 2.381], [5.47, 6.584, 1.426], [5.696, 12.549, 9.066], [4.341, 9.236, 7.507]], "Se": [[6.344, 0.568, 3.582], [12.25, 2.605, 1.601], [4.704, 2.769, 1.127], [13.925, 10.004, 6.773], [2.994, 0.226, 13.376], [2.373, 8.004, 7.957], [10.86, 5.589, 0.007], [8.741, 8.209, 1.744], [6.528, 5.8, 3.364], [9.815, 0.217, 14.389], [10.851, 11.913, 11.864], [12.262, 7.576, 10.821], [7.156, 2.223, 9.521], [1.284, 3.548, 14.318], [10.373, 1.095, 10.69], [7.834, 11.377, 3.464], [11.954, 1.966, 5.001], [8.831, 0.422, 5.935], [3.2, 1.546, 6.13], [1.084, 0.087, 2.772], [5.82, 8.931, 0.846], [0.091, 6.878, 0.24], [9.672, 7.773, 7.859], [1.247, 3.352, 3.831], [6.56, 5.565, 14.055], [10.51, 10.695, 9.873], [9.923, 5.613, 4.755], [13.557, 6.026, 6.774], [11.143, 12.63, 5.231], [3.24, 5.181, 6.147], [13.373, 3.835, 11.617], [5.476, 1.372, 6.645], [4.106, 3.177, 11.514], [7.739, 2.442, 13.185], [11.328, 8.788, 4.841], [13.071, 13.19, 0.294], [7.165, 4.443, 6.544], [7.567, 12.836, 10.476], [3.642, 11.447, 2.283], [0.321, 10.336, 12.701], [1.422, 8.138, 4.09], [3.155, 6.207, 1.832], [9.88, 14.122, 2.214], [6.446, 6.129, 9.964], [13.064, 12.324, 8.719], [13.724, 2.049, 8.552], [3.487, 7.629, 11.837], [14.158, 10.951, 2.794], [4.342, 11.373, 13.195], [10.582, 3.934, 7.642], [5.347, 10.12, 9.548], [3.403, 10.89, 6.069], [6.494, 13.353, 0.257], [0.986, 10.811, 10.495], [1.544, 6.663, 10.951], [11.519, 9.309, 0.031], [6.079, 7.901, 6.795], [6.422, 12.459, 6.808], [8.443, 8.552, 12.458], [9.603, 4.804, 10.992], [0.722, 13.188, 8.232], [7.999, 10.791, 7.387], [3.839, 13.734, 9.699], [14.41, 0.064, 11.725], [0.608, 13.868, 5.948], [13.255, 5.673, 3.127]], "Sn": [[4.375, 14.409, 1.611], [13.62, 11.941, 5.093], [8.612, 5.487, 8.483], [11.65, 3.177, 9.783], [5.276, 0.51, 11.668], [6.717, 4.005, 11.357], [4.562, 7.126, 4.688], [12.171, 13.805, 10.633], [3.318, 10.132, 11.223], [5.543, 10.009, 3.517], [12.787, 0.325, 2.954], [0.786, 5.685, 4.876], [9.322, 2.044, 3.876], [14.236, 7.839, 12.386], [10.346, 6.872, 12.376]]}}, "structure_relaxed_by_dft": {"cubic_cell_side_angstrom": 14.529, "positions_angstrom": {"As": [[2.253, 5.796, 14.102], [3.635, 9.92, 0.377], [11.405, 1.999, 14.01], [5.651, 3.322, 8.1], [11.26, 7.81, 1.501], [9.217, 9.95, 14.318], [0.685, 12.675, 1.399], [0.394, 2.21, 10.598], [9.219, 12.461, 8.821], [7.019, 3.492, 0.76], [9.168, 7.715, 5.571], [13.689, 1.038, 14.138], [3.467, 3.222, 4.635], [11.171, 0.337, 6.536]], "Ge": [[3.353, 2.511, 13.743], [12.139, 6.474, 5.054], [1.522, 9.285, 6.027], [7.498, 13.501, 2.409], [5.534, 6.687, 1.373], [5.691, 12.512, 9.1], [4.309, 9.237, 7.444]], "Se": [[6.427, 0.69, 3.558], [12.421, 2.526, 1.581], [4.696, 2.862, 1.173], [13.9, 9.942, 6.695], [3.06, 0.214, 13.46], [2.335, 7.979, 7.847], [11.111, 5.83, 0.063], [8.933, 8.44, 1.666], [6.549, 5.977, 3.352], [9.851, 0.147, 14.421], [11.136, 12.092, 11.828], [12.346, 7.598, 10.805], [7.169, 2.167, 9.633], [1.354, 3.567, 14.402], [10.368, 1.043, 11.018], [7.809, 11.531, 3.625], [11.957, 2.017, 4.983], [8.852, 0.459, 5.982], [3.154, 1.53, 6.32], [1.085, 0.005, 2.806], [5.927, 9.022, 0.761], [0.107, 6.749, 0.144], [9.631, 7.757, 7.981], [1.213, 3.343, 3.841], [6.678, 5.578, 14.125], [10.598, 10.829, 9.914], [9.955, 5.504, 4.967], [13.658, 5.995, 6.836], [11.181, 12.742, 5.286], [3.23, 5.173, 6.1], [13.466, 3.811, 11.694], [5.465, 1.385, 6.669], [4.078, 3.213, 11.568], [7.711, 2.428, 13.272], [11.271, 8.729, 4.961], [13.081, 13.366, 0.286], [7.238, 4.354, 6.62], [7.509, 12.757, 10.598], [3.65, 11.441, 2.224], [0.371, 10.312, 12.755], [1.219, 8.107, 4.004], [3.185, 6.488, 1.74], [9.909, 14.174, 2.215], [6.431, 6.061, 9.994], [13.12, 12.328, 8.644], [13.446, 1.712, 8.774], [3.505, 7.727, 11.906], [14.1, 10.986, 2.747], [4.307, 11.47, 13.143], [10.669, 3.926, 7.863], [5.314, 10.075, 9.512], [3.35, 10.899, 6.016], [6.595, 13.269, 0.258], [0.904, 10.855, 10.502], [1.627, 6.706, 10.938], [11.613, 9.541, 14.331], [6.075, 7.956, 6.696], [6.44, 12.45, 6.835], [8.517, 8.61, 12.404], [9.599, 4.891, 11.184], [0.728, 13.189, 8.176], [8.056, 10.834, 7.458], [3.826, 13.709, 9.75], [0.005, 0.065, 11.787], [0.741, 13.754, 5.807], [13.21, 5.643, 3.17]], "Sn": [[4.456, 14.39, 1.547], [13.617, 11.93, 5.088], [8.638, 5.446, 8.586], [11.532, 3.163, 10.084], [5.325, 0.508, 11.633], [6.655, 3.977, 11.45], [4.491, 7.215, 4.618], [12.364, 14.045, 10.445], [3.269, 10.2, 11.186], [5.623, 10.034, 3.48], [12.8, 0.211, 3.065], [0.779, 5.664, 4.878], [9.239, 2.038, 3.881], [14.34, 7.825, 12.368], [10.469, 6.987, 12.439]]}}, "run_times": ["melt and quench on a learned NEP in LAMMPS, and an anneal on PET-MAD-S 1.6, 6 runs (98 to 102 atoms): 732 to 770 s each on 4 vCPUs (Intel Xeon).", "r²SCAN+rVV10 relaxation in VASP, 6 runs (98 to 102 atoms): 496 to 1,951 s each on 16 vCPUs (AMD EPYC, Intel Xeon).", "r²SCAN response to a field in VASP, 4 runs (98 to 102 atoms): 1,419 to 1,893 s each on 16 vCPUs (AMD EPYC, Intel Xeon).", "r²SCAN+rVV10 force constants in VASP, 4 runs (98 to 102 atoms): 407 to 621 s each on 16 vCPUs (AMD EPYC, Intel Xeon).", "r²SCAN+rVV10 elastic constants in VASP, 6 runs (98 to 102 atoms): 607 to 1,223 s each on 16 vCPUs (AMD EPYC, Intel Xeon).", "HSE06 levels in VASP, 4 runs (98 to 102 atoms): 157 to 455 s each on 16 vCPUs (AMD EPYC, Intel Xeon).", "r²SCAN optical spectrum in VASP, 4 runs (98 to 102 atoms): 497 to 1,010 s each on 16 vCPUs (AMD EPYC)."]}